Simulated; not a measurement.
{"formula": "BaNdInO4", "space_group": "P2_1/c", "property": "refractive index and optical absorption", "method": {"name": "r²SCAN by independent particles, moved to HSE06's gap, without excitons, local fields, phonons or spin–orbit coupling", "program": "our DFT code"}, "notes": ["The 4f electrons of Nd are held in the core, so every transition from or to them is missing, and the real crystal can absorb light below these onsets.", "Spin–orbit coupling, which is left out, may lower the onsets.", "The remaining notes are on the crystal's structure and ground state.", "Nd is calculated as trivalent, with its 4f electrons held in the core, so their moment and levels are left out. Its PAW file is pslibrary's, regenerated with an added f projector that was set by agreement with VASP.", "The gap in r²SCAN is usually too narrow, but the 4f levels that are left out, above all Pr's and Tb's, can really lie inside a wide gap, and make the real one narrower still."], "structure": {"cell": {"a": 9.132, "b": 6.081, "c": 8.291, "beta": 103.38}, "sites": [["Ba", "4e", 0.1465, 0.2486, 0.0288], ["Nd", "4e", 0.4525, 0.7475, 0.6068], ["In", "4e", 0.1678, 0.7443, 0.2938], ["O", "4e", 0.0141, 0.0137, 0.2273], ["O", "4e", 0.1819, 0.6928, 0.0475], ["O", "4e", 0.3492, 0.0075, 0.8753], ["O", "4e", 0.3865, 0.5471, 0.831]], "relaxed_in": "r²SCAN", "starting_structure": "a measured one from the Crystallography Open Database"}, "values": {"refractive_index_at_long_wavelengths": 1.99, "electronic_permittivity": 3.96, "refractive_index_at_589_nm": 2.03, "refractive_index_at_589_nm_by_polarisation": {"at 4° from c": 2.02, "along b": 2.03, "nearly perpendicular to the bc plane": 2.04}, "birefringence_at_long_wavelengths": 0.023, "birefringence_at_589_nm": 0.025, "abbe_number": 34, "onset_of_direct_absorption_at_1_per_μm_eV": 4.65, "onset_above_band_gap_eV": 0.48, "onset_of_direct_absorption_at_10_per_μm_eV": 5.27, "direct_absorption_at_589_nm_per_μm": 0, "efficiency_of_an_ideal_solar_cell_0.5_μm_thick_by_direct_absorption_percent": 0.0}, "ground_state": {"method": "r²SCAN", "program": "our DFT code", "energy_above_hull_meV_per_atom": 0, "magnetic_order_without_4f_moments": "none"}, "notes_on_the_results": {"notes": ["Every transition is moved up by 0.86 eV, which makes the least direct gap 4.25 eV, as in HSE06. The band gap in HSE06 is 4.18 eV, and without phonons nothing is absorbed between the two.", "The transition across r²SCAN's least direct gap, at Γ, is weak: its Kane energy 2|p|²/m is 0.64 eV, as a mean over polarisations. The first transition at that point whose mean Kane energy is 1 eV or more lies 0.49 eV higher.", "Direct absorption that is under 1 per μm, but can still matter in a thick piece, begins at the least direct gap of 4.25 eV.", "Some polarisation reaches 1 per μm at 4.33 eV, and at 4.73 eV all of them do, a spread of 0.41 eV. The first polarisation lies along b and the last nearly perpendicular to the ab plane, 90° apart.", "Up to 11 eV, the mean ε₂, smoothed, has a peak of 6.4 at 8.0 eV.", "The onsets share the error of HSE06's gap. In our tests on crystals other than halides to which it gave 4 to 6 eV, HSE06 missed 14 measured band gaps by 0.4 eV on average, nearly always too narrow, and 28 edges of absorption by as much, either way."], "on_the_method": {"known_error": "We have no test with 4f electrons held in the core, and in our tests on 54 other crystals with direct gaps over 1.2 eV, it missed the refractive index measured below the gap by 3% on average."}}, "run_times": {"this_property": ["Our DFT code, HSE06 single point with band energies (28 atoms, 12 k-points, bands at 7 k-points): 4.3 min on 16 vCPUs (AMD EPYC).", "Our DFT code, r²SCAN single point with independent-particle optics, 2 runs (28 atoms, 36 k-points): 54 s (1 k-point for the optics, 87 empty bands) and 14 min (132 empty bands) on 4 vCPUs (AMD EPYC).", "Together these used 2.2 vCPU-hours."]}}